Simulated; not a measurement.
{"formula": "KPaTeO6", "space_group": "P-31c", "property": "band gap", "method": {"name": "HSE06, without phonons or spin–orbit coupling, but for the values that name the coupling", "program": "dft", "known_error": "In our three tests on gaps that end in an empty f level, HSE06 without spin–orbit coupling lay 0 to 1.1 eV above the measured optical gap."}, "notes": ["The change that spin–orbit coupling makes to the gap is from HSE06 made self-consistent with it.", "The remaining notes are on the crystal's structure and ground state.", "Few compounds of Pa have been made, so a missing competing phase is likelier than usual."], "values": {"band_gap_eV": 4.53, "gap_type": "direct", "valence_top_at": "Γ", "conduction_bottom_at": "Γ", "least_direct_gap_eV": 4.53, "band_gap_with_spin_orbit_eV": 4.33, "gap_type_with_spin_orbit": "indirect", "least_direct_gap_with_spin_orbit_eV": 4.46}, "structure": {"cell": {"a": 5.64, "c": 11.308}, "sites": [["K", "2b", 0, 0, 0], ["Pa", "2c", "1/3", "2/3", 0.25], ["Te", "2d", "2/3", "1/3", 0.25], ["O", "12i", 0.0348, 0.3985, 0.6545]], "relaxed_in": "r²SCAN", "starting_structure": "a calculated one from the Alexandria database"}, "ground_state": {"method": "r²SCAN", "program": "dft", "energy_above_hull_meV_per_atom": 79, "band_gap_eV": 3.4, "band_gap_with_spin_orbit_eV": 3.17, "magnetic_order": "none"}, "run_times": {"this_property": ["HSE06 single point with band energies, 2 runs (18 atoms, bands at 1 k-point): 34 s (18 k-points) and 88 s (32 k-points) on 16 vCPUs (Intel Xeon).", "HSE06+SOC single point with band energies (18 atoms, 18 k-points, bands at 1 k-point): 3.5 min on 32 vCPUs (Intel Xeon).", "Together these used 2.4 vCPU-hours."]}}